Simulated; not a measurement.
{"formula": "Y3RuZn2", "space_group": "Cmmm", "property": "Mössbauer parameters", "of": {"nucleus": "99Ru"}, "method": {"name": "r²SCAN", "program": "dft", "known_error": "In our tests its isomer shifts missed 11 measured ones by 0.06 mm/s on average, of a range of 1.9."}, "notes": ["The parameters are for atoms at rest. Velocities are for the γ ray of 89.4 keV. The coupling is eQVzz, for the excited level's tabulated quadrupole moment Q of +231 mb (Stone, IAEA, INDC(NDS)-0833, 2021).", "The isomer shift is against Ru metal, from the density at the nucleus by a straight line that is fitted to the measured shifts of 11 sites. Four of those are complex ions, which we calculated in salts of our own choice. We haven't compared this nucleus's calculated couplings with measured ones."], "caution": "Some of these results are doubtful; see the notes after them.", "values": {"sites": {"Ru": {"isomer_shift_mm_per_s": -0.02, "quadrupole_coupling_mm_per_s": -0.06, "Vzz_1e21_V_per_m2": -0.76, "asymmetry": 0.03, "Vzz_axis": "along b"}}}, "structure": {"cell": {"a": 4.937, "b": 14.801, "c": 7.088}, "sites": [["Y", "4k", 0, 0, 0.2399], ["Y", "8n", 0, 0.3298, 0.235], ["Ru", "4i", 0, 0.1649, 0], ["Zn", "2b", 0.5, 0, 0], ["Zn", "2c", 0.5, 0, 0.5], ["Zn", "4j", 0, 0.1661, 0.5]], "relaxed_in": "r²SCAN", "starting_structure": "a guess, made by putting other elements into another crystal's structure, and relaxing or resizing it with learned potentials"}, "ground_state": {"method": "r²SCAN", "program": "dft", "energy_above_hull_meV_per_atom": 0, "magnetic_order": "none"}, "notes_on_the_results": {"notes": ["At Ru, a coarser mesh of k-points changes the quadrupole coupling by 0.01 mm/s.", "By Löwdin's projections, Ru's d orbitals hold 7.58 electrons, and dxy + dx²−y² − (dxz + dyz)/2 − dz² is +0.03, with z along the axis of Vzz. These counts move charge from anions to cations, so they compare only between sites with like neighbours, and to about 0.03 electron. A positive imbalance makes Vzz more positive, but uneven p orbitals, which aren't counted, often outweigh it."]}, "run_times": {"this_property": ["r²SCAN single point with electric field gradients, 2 runs (12 atoms): 10 s (360 k-points) and 19 s (756 k-points) on 16 vCPUs (AMD EPYC).", "r²SCAN single point (12 atoms, 360 k-points): 19 s on 16 vCPUs (AMD EPYC).", "Together these used 13 vCPU-minutes."]}}